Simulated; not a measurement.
{"material": "amorphous SiO₂/largely crystalline HfO₂ with an oxide layer of 50% La and 50% Pm", "family": "dipole layers between amorphous silica and largely crystalline hafnia", "design": {"dopant": "La", "codopant": "Pm", "share": 50}, "added_cations_1e14_per_cm2": {"La": 3.63, "Pm": 3.63}, "method": "Learned potentials made this structure. NEP89 quenched the two films, and PET-MAD relaxed them, and then, with every mass set to 25 u, melted the middle of the stack at 5000 K, held it at 3200 K for 4.5 ps, cooled it to 1400 K in 9 ps and then to 100 K, and relaxed it. r²SCAN in our DFT code at 500 eV (PAW, Γ point, dipole correction) then relaxed it for up to 12 steps, towards 0.12 eV/Å. Atoms tagged 0 stayed where the potentials put them, and those tagged 2 moved as one body. The undoped stacks' and crystalline oxides' values were calculated beforehand in our DFT code, with the same PAW files. A threshold shift is the vacuum step of a blank, which is the same stack with a layer of HfO₂, less this stack's. The learned potential is poor for open 4f shells, so it melted La in place of Pm, and only the DFT relaxation tells the two apart. There Pm is trivalent, with its 4f electrons held in the core, so their levels are left out of the gap.", "check_against_measurements": "This method missed its check: for six elements, differences between mean shifts were 0.32 V off, where 0.25 was allowed and predicting no change gives 0.44. That supports a large change's direction, and not its size. The other quantities are unchecked. No measured shift was compared for Pm.", "limits": "There is no silicon channel, gate metal or fixed charge, and the layer was put at the interface by hand. The potentials have no explicit long-range electrostatics. PET-MAD's energies favour large dipoles more than r²SCAN's do, so it probably exaggerates differences between layers. The slab's free faces can set its gap. The melt's height is fixed by an assumed volume for each oxide, which the added thickness mostly repeats.", "note": "This is one small glass. Its step scatters from glass to glass by 0.6 to 1.2 V, depending on the layer, so only the mean of many is a prediction. A state's shares are as our DFT code divides it among the atoms, and another division would give other shares.", "caution": "Some of these results are doubtful; see the notes after them.", "zero_of_the_shifts": "The blank only adds HfO₂ to HfO₂, which should shift nothing, yet its vacuum step lies 0.26 ± 0.05 V from that of the stack with no layer, for an unknown cause. So the zero of these shifts is unsure by about that much, and those from the blank were mostly more negative than the measured ones.", "threshold_shift_of_all_cells_V": {"mean": -0.675, "standard_error": 0.064, "cells": 128, "mean_from_the_stack_with_no_layer": -0.411}, "r2SCAN": {"vacuum_step_hafnia_less_silica_eV": -1.238, "slab_gap_eV": 4.221, "highest_filled_state_shares": {"O": 0.94, "Si": 0.01, "Hf": 0.03, "Pm": 0.0, "La": 0.03}, "lowest_empty_state_shares": {"O": 0.39, "Si": 0.0, "Hf": 0.61, "Pm": 0.0, "La": 0.0}, "threshold_shift_V": 0.442, "largest_force_left_eV_per_angstrom": 0.523, "dopants": {"La": {"effective_coordination_number": 4.53, "oxygen_bond_angstrom": 2.358, "share_of_its_oxygens_on_Si": 0.25, "share_of_its_oxygens_on_Hf": 0.69}, "Pm": {"effective_coordination_number": 5.73, "oxygen_bond_angstrom": 2.379, "share_of_its_oxygens_on_Si": 0.75, "share_of_its_oxygens_on_Hf": 0.25}}, "Si_O_Si_bridges": 40, "oxygens_on_one_Si": 16, "O_O_bonds": 0}, "structure_from_the_learned_potentials": {"cell_angstrom": [10.5, 10.5, 29.0], "elements": "O Si O O Si O O O Si O O O Si Si O O Si O O Si Si Si O O O O O O O Si Si O O Si O Si Si O Si O O O O O O O Si O O Si O Si O Si O Si O O O Si O O O Si O O Si Si O O O O O O Hf O O Hf O Hf O Hf O O Hf O O O O O O Hf O O Hf Hf O O Hf O Hf O O O O O O Hf Hf Hf O Hf O Hf Hf O Hf O O O O Hf O O O Hf Hf O O Hf O O O Hf O O Hf O O O Hf O O O O O O O Pm O Pm La La O O O O La O O O La Pm Pm", "tags": "11101001111001111000000001101101110011010000100011111010011010010000101122212222121121212211212111112211211111222112112211221221122212111222122111111111111111111111", "positions_angstrom": [[3.588, 5.205, 16.424], [8.157, 6.303, 15.672], [5.965, 6.136, 9.102], [5.727, 4.44, 7.244], [4.247, 8.184, 11.666], [9.86, 3.636, 5.844], [4.069, 10.345, 7.583], [7.693, 7.757, 10.49], [0.617, 1.91, 11.948], [6.816, 3.82, 9.586], [7.983, 0.116, 14.802], [3.89, 1.062, 5.24], [5.192, 7.603, 6.028], [6.057, 1.29, 10.987], [0.828, 4.838, 9.892], [3.143, 5.875, 9.135], [1.532, 6.141, 9.236], [2.062, 2.992, 5.593], [9.553, 6.292, 6.002], [6.739, 4.906, 8.401], [4.602, 10.347, 6.037], [10.162, 10.208, 6.47], [0.714, 2.523, 7.78], [4.682, 3.587, 5.156], [3.867, 2.398, 7.499], [10.494, 8.53, 12.494], [2.118, 1.244, 12.176], [0.279, 1.008, 5.673], [8.877, 2.317, 8.717], [8.45, 8.576, 9.33], [3.622, 2.554, 5.879], [1.011, 7.358, 10.157], [5.135, 2.357, 11.74], [0.419, 8.646, 10.951], [6.201, 0.14, 6.205], [4.479, 6.776, 8.872], [2.527, 3.932, 16.148], [0.28, 1.649, 10.342], [4.22, 1.172, 8.525], [3.09, 1.068, 9.695], [7.399, 4.626, 5.268], [4.439, 8.884, 5.33], [8.222, 4.952, 7.715], [5.248, 6.187, 5.234], [5.604, 1.15, 9.389], [1.017, 6.368, 7.71], [5.783, 4.693, 5.651], [9.318, 7.638, 8.338], [8.972, 3.994, 10.826], [10.431, 4.608, 11.219], [3.865, 9.83, 11.718], [2.705, 0.215, 11.014], [1.534, 9.739, 10.594], [8.778, 4.847, 6.168], [6.298, 0.056, 12.007], [7.301, 9.563, 6.708], [8.658, 9.953, 5.929], [0.732, 3.522, 12.135], [2.194, 3.16, 17.644], [10.303, 7.266, 7.094], [6.348, 2.338, 15.248], [10.142, 0.188, 8.024], [4.367, 7.405, 7.398], [8.118, 2.936, 9.972], [7.586, 9.566, 8.31], [0.325, 8.695, 6.44], [10.347, 1.604, 8.791], [0.586, 2.57, 6.165], [9.978, 1.351, 12.926], [6.732, 8.081, 6.305], [9.572, 9.361, 10.25], [4.412, 7.892, 10.058], [8.725, 9.569, 21.83], [5.226, 6.846, 22.029], [1.727, 8.321, 23.415], [6.625, 8.632, 18.808], [3.468, 1.925, 23.838], [10.472, 0.484, 22.308], [5.219, 4.317, 21.832], [10.473, 5.733, 22.315], [9.702, 6.573, 16.276], [5.228, 8.32, 23.419], [3.498, 5.522, 20.083], [9.098, 2.746, 17.733], [6.974, 0.482, 22.316], [3.487, 0.349, 20.196], [6.972, 1.922, 23.844], [0.239, 1.088, 16.184], [10.476, 9.616, 23.782], [1.724, 6.846, 22.027], [3.598, 8.303, 19.539], [8.891, 3.803, 19.55], [1.722, 1.597, 22.023], [8.991, 7.744, 19.179], [8.72, 3.069, 23.42], [1.873, 9.518, 19.693], [6.907, 0.194, 20.257], [3.113, 7.379, 12.474], [5.602, 4.025, 15.945], [5.402, 5.13, 14.303], [1.72, 3.068, 23.416], [6.979, 9.616, 23.792], [1.265, 4.411, 15.292], [7.06, 3.166, 19.818], [3.475, 7.176, 23.838], [0.256, 2.786, 19.665], [3.528, 2.992, 19.983], [5.363, 4.188, 19.692], [10.403, 1.276, 18.11], [3.632, 1.805, 18.42], [10.472, 1.921, 23.84], [3.474, 5.733, 22.314], [8.725, 6.847, 22.028], [3.53, 6.61, 18.163], [1.783, 4.191, 19.676], [8.723, 1.599, 22.026], [10.408, 6.597, 18.246], [10.455, 10.451, 20.032], [3.478, 9.618, 23.79], [10.477, 7.174, 23.843], [1.696, 5.643, 18.18], [8.523, 9.627, 19.658], [5.231, 9.567, 21.834], [5.224, 1.595, 22.03], [6.805, 5.739, 20.258], [8.727, 8.32, 23.416], [6.973, 5.732, 22.317], [0.037, 5.416, 20.097], [4.91, 0.249, 18.004], [3.473, 0.483, 22.313], [6.963, 4.364, 23.793], [1.73, 9.568, 21.829], [1.948, 0.44, 18.219], [5.22, 3.07, 23.418], [5.412, 5.73, 18.163], [1.141, 8.251, 18.324], [5.154, 9.676, 19.714], [8.714, 4.319, 21.835], [6.977, 7.172, 23.844], [1.72, 4.317, 21.833], [7.183, 6.706, 18.564], [10.465, 4.364, 23.789], [3.469, 4.368, 23.79], [4.54, 9.986, 15.037], [7.656, 1.746, 10.932], [4.002, 7.998, 16.865], [8.673, 5.359, 18.307], [9.957, 5.857, 12.07], [4.227, 7.054, 14.56], [8.765, 0.042, 17.953], [7.299, 6.19, 12.063], [8.962, 2.243, 15.319], [6.513, 9.834, 16.37], [3.61, 2.867, 15.468], [5.618, 7.761, 12.49], [1.936, 7.865, 15.041], [5.073, 3.133, 17.886], [4.682, 1.451, 13.76], [7.614, 4.77, 15.866], [8.298, 6.753, 14.108], [7.164, 7.322, 16.493], [2.423, 9.672, 16.106], [8.454, 10.029, 12.645], [0.471, 6.517, 14.083]]}, "structure_after_r2SCAN": {"cell_angstrom": [10.5, 10.5, 29.0], "elements": "O Si O O Si O O O Si O O O Si Si O O Si O O Si Si Si O O O O O O O Si Si O O Si O Si Si O Si O O O O O O O Si O O Si O Si O Si O Si O O O Si O O O Si O O Si Si O O O O O O Hf O O Hf O Hf O Hf O O Hf O O O O O O Hf O O Hf Hf O O Hf O Hf O O O O O O Hf Hf Hf O Hf O Hf Hf O Hf O O O O Hf O O O Hf Hf O O Hf O O O Hf O O Hf O O O Hf O O O O O O O Pm O Pm La La O O O O La O O O La Pm Pm", "tags": "11101001111001111000000001101101110011010000100011111010011010010000101122212222121121212211212111112211211111222112112211221221122212111222122111111111111111111111", "positions_angstrom": [[4.468, 5.821, 16.292], [8.721, 7.276, 15.23], [5.959, 6.128, 9.106], [5.727, 4.44, 7.244], [4.224, 8.266, 11.552], [9.86, 3.636, 5.844], [4.069, 10.345, 7.583], [7.712, 7.774, 10.486], [0.624, 1.938, 11.914], [6.827, 3.802, 9.555], [8.155, 0.34, 14.585], [3.89, 1.062, 5.24], [5.192, 7.603, 6.028], [6.139, 1.214, 10.846], [0.812, 4.965, 10.042], [3.135, 5.895, 9.16], [1.53, 6.183, 9.245], [2.062, 2.992, 5.593], [9.553, 6.292, 6.002], [6.739, 4.906, 8.401], [4.602, 10.347, 6.037], [10.162, 10.208, 6.47], [0.714, 2.523, 7.78], [4.682, 3.587, 5.156], [3.867, 2.398, 7.499], [10.762, 8.839, 12.302], [2.119, 1.292, 12.132], [0.279, 1.008, 5.673], [8.902, 2.361, 8.692], [8.432, 8.576, 9.313], [3.622, 2.554, 5.879], [1.031, 7.475, 10.091], [5.222, 2.385, 11.439], [0.505, 8.853, 10.727], [6.201, 0.14, 6.205], [4.479, 6.776, 8.872], [3.247, 4.743, 15.959], [0.282, 1.704, 10.329], [4.22, 1.172, 8.525], [3.153, 1.241, 9.718], [7.399, 4.626, 5.268], [4.439, 8.884, 5.33], [8.222, 4.952, 7.715], [5.248, 6.187, 5.234], [5.667, 1.043, 9.27], [1.017, 6.368, 7.71], [5.783, 4.693, 5.651], [9.318, 7.638, 8.338], [8.962, 4.037, 10.845], [10.386, 4.667, 11.335], [3.828, 9.864, 11.634], [2.732, 0.313, 10.955], [1.602, 9.911, 10.284], [8.778, 4.847, 6.168], [6.389, 0.012, 11.877], [7.301, 9.563, 6.708], [8.658, 9.953, 5.929], [0.674, 3.538, 12.22], [2.578, 4.071, 17.33], [10.303, 7.266, 7.094], [6.977, 3.044, 14.914], [10.142, 0.188, 8.024], [4.367, 7.405, 7.398], [8.144, 2.969, 9.955], [7.586, 9.566, 8.31], [0.325, 8.695, 6.44], [10.347, 1.604, 8.791], [0.586, 2.57, 6.165], [10.026, 1.287, 12.868], [6.732, 8.081, 6.305], [9.548, 9.43, 10.179], [4.427, 7.956, 9.977], [9.516, 10.569, 21.385], [6.017, 7.846, 21.584], [2.518, 9.321, 22.97], [7.357, 9.598, 18.426], [4.259, 2.925, 23.394], [11.264, 1.484, 21.864], [6.01, 5.317, 21.388], [11.264, 6.733, 21.871], [10.311, 7.451, 15.643], [6.019, 9.32, 22.975], [4.211, 6.51, 19.706], [9.866, 3.737, 17.393], [7.765, 1.482, 21.871], [4.252, 1.33, 19.754], [7.763, 2.922, 23.399], [1.006, 1.95, 15.76], [11.267, 10.616, 23.337], [2.515, 7.846, 21.582], [4.413, 9.317, 18.976], [9.617, 4.817, 19.145], [2.514, 2.597, 21.578], [9.786, 8.768, 18.652], [9.511, 4.069, 22.975], [2.664, 10.507, 19.214], [7.73, 1.206, 19.802], [3.035, 7.405, 12.272], [6.429, 4.77, 15.627], [5.775, 5.386, 13.81], [2.511, 4.068, 22.972], [7.77, 10.616, 23.348], [2.428, 5.402, 14.762], [7.831, 4.081, 19.451], [4.266, 8.176, 23.394], [0.963, 3.811, 19.405], [4.268, 3.981, 19.378], [6.154, 5.094, 19.286], [11.283, 2.414, 17.727], [4.393, 2.731, 17.811], [11.263, 2.921, 23.395], [4.265, 6.733, 21.869], [9.516, 7.847, 21.583], [4.314, 7.554, 17.844], [2.513, 5.173, 19.266], [9.514, 2.599, 21.582], [11.158, 7.555, 17.707], [11.265, 11.492, 19.573], [4.269, 10.618, 23.346], [11.268, 8.174, 23.398], [2.474, 6.621, 17.699], [9.342, 10.664, 19.142], [6.022, 10.567, 21.389], [6.015, 2.595, 21.585], [7.704, 6.603, 19.85], [9.518, 9.32, 22.972], [7.764, 6.732, 21.872], [0.81, 6.479, 19.613], [5.722, 1.229, 17.591], [4.264, 1.483, 21.868], [7.754, 5.364, 23.349], [2.521, 10.568, 21.385], [2.754, 1.349, 17.708], [6.011, 4.07, 22.974], [6.179, 6.7, 17.912], [1.866, 9.234, 17.867], [5.977, 10.738, 19.312], [9.505, 5.319, 21.391], [7.769, 8.172, 23.4], [2.511, 5.317, 21.388], [7.988, 7.689, 18.226], [11.257, 5.364, 23.345], [4.26, 5.368, 23.346], [4.534, 11.08, 14.79], [7.728, 1.73, 10.871], [4.783, 8.574, 16.204], [9.442, 6.345, 17.813], [9.88, 5.865, 12.255], [4.221, 7.173, 14.34], [9.665, 1.105, 17.48], [7.347, 6.387, 12.243], [9.309, 2.237, 15.121], [6.422, 10.195, 15.906], [4.189, 3.441, 15.623], [5.537, 7.89, 12.441], [2.324, 8.389, 14.826], [5.999, 3.992, 17.514], [5.045, 2.382, 13.607], [8.19, 5.727, 15.283], [8.416, 7.82, 13.701], [7.813, 8.156, 16.23], [2.455, 10.457, 15.547], [8.509, 9.975, 12.539], [1.016, 7.083, 13.545]]}, "notes_on_the_results": {"known_limit": "Where our DFT code holds a lanthanide's 4f shell in the core, it uses pslibrary's PAW files with an added f projector. That projector was set by agreement with VASP, so a repeat in VASP isn't wholly independent. "}, "run_times": ["melt and quench of 2 cells with the learned potential PET-MAD, 64 runs (164 atoms): 2,078 to 4,706 s each on 4 vCPUs (AMD EPYC, Intel Xeon).", "r²SCAN relaxation in our DFT code, 128 runs (164 atoms): 149 to 1,070 s each on 16 vCPUs (AMD EPYC, Intel Xeon).", "HSE06 single point in our DFT code, 4 runs (164 atoms): 526 to 915 s each on 16 vCPUs (AMD EPYC, Intel Xeon)."]}